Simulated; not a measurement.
{"subject": "A step of wet etching: the Ga–As bond of Ga(OH)₂(H₂O)–AsH₂, attacked in water by H₃PO₄, with 1 further water molecule", "context": "The cluster is a free molecule that stands for one site of GaAs, with no lattice to hold it. A metal starts with at most four neighbours here, fewer than it has in many solids, and so may react far more easily than its film. Its levels include its uptake of water, which is taken to be fast, so they aren't like for like with a nonmetal's. It can take up only the case's own few waters, which it shares with any second metal, so it may still have too few. The etchant is met in hot phosphoric acid. Clusters and etchants are crossed systematically, so this needn't be a workable etch, and one step's rate isn't a film's etch rate.", "cluster_smiles": "[OH][Ga:1]([OH])(<-[OH2])[AsH2:2]", "etchant_smiles": "[OH:3]P(O)(O)=O", "numbered_atoms": "1 is the centre, 2 leaves it, and 3 or an atom like it attacks. Protons on N, O, S and halogens are free to move, so the names are of the starting forms.", "total_charge": 0, "method": {"search": "A learned potential (OrbMol-v2), with a correction for the solvent that we fitted to DFT, searched at random for the complexes, intermediates and saddles, with protons passing directly or by way of the other molecules. It kept only paths on which the named etchant breaks the named bond, though a water may bind the centre too, and which leave the cluster's other bonds whole. So an attack by another of the molecules, on another bond or on a capping group may be faster. Most of that search ran on a quicker network that we taught to copy the potential, which then refined the lowest. A second search tried more of the waters on each metal, and other ways of sharing them and their protons, at the minima and saddles of the likelier paths, and a third did so again at those that then seemed to decide the barrier. DFT converged those that seemed clearly lower, and ωB97M-V chose among them. B3LYP-D4 binds each of a metal's ligands about 10 kJ/mol more weakly than ωB97M-V. That, and its liking for H₃O⁺, were then allowed for in choosing those forms, the paths and the side wells. All structures are closed shells, so no path by way of radicals, or of the solid's own electrons and holes, was searched.", "structures_and_vibrations": "B3LYP-D4 in PySCF, in a C-PCM continuum of water with SMD's radii (but at least 2 Å for metals), then converged the lowest candidates, followed each saddle downhill to both its ends by relaxations in short steps, and gave the vibrations, by differences of its forces. Its basis is def2-SVP on H to F, and def2-TZVP on heavier atoms without the main groups' f functions, with diffuse functions on N, chalcogens and halogens. Every structure, vibration and energy here is from DFT or beyond. ", "energies": "Final energies are single points by PySCF, in the def2-TZVPD basis with density fitting, in SMD's continuum of water at 25 °C, with SMD18's radii for Br and I and at least 2 Å for each metal. Elements past Kr have def2's scalar-relativistic core potentials, and there is no other relativity, no spin–orbit coupling and no counterpoise correction. The second continuum is C-PCM, with 1.2 times the van der Waals radii (1.32 Å for H, and at least 2.4 Å for metals) and no surface tensions. The values in a vacuum are on the same structures. There most ions with two or more negative charges don't bind their last electrons, which only the basis holds in. CCSD(T) is a composite estimate of its basis limit in a vacuum, with ωB97M-V's solvation energy added: Hartree–Fock in quadruple zeta, MP2's correlation extrapolated from triple and quadruple zeta (both by PySCF), and Psi4's DLPNO-CCSD(T) less its local MP2 in triple zeta, with its normal cut-offs, but for a tight one on pairs and looser ones on triples. The bases are jun-cc-pV(n+d)Z for H, B to F and Al to Cl, cc-pwCVnZ for the d block, and aug-cc-pwCVnZ less its highest diffuse shell for the heavier p block, with core potentials from Cu on. The d block's outer cores and the heavier p block's d shells are correlated, and other cores are frozen. On 14 small reactions of ours, the local approximation was 0.014 eV (0.6% of their mean size) from canonical CCSD(T) on average, and at most 0.04 eV (3%), and bound every complex a little too weakly.", "charges_and_bond_orders": "Charges, Wiberg's bond orders (both in intrinsic atomic orbitals) and frontier levels are ωB97M-V's in SMD. Atoms are numbered by their lines in that point's own structure, and angles are in degrees.", "free_energies": "A free energy adds to each method's energy the zero-point and thermal terms of a rigid rotor and harmonic oscillator, with Grimme's free-rotor entropy for soft modes, at 1 mol/L. Each state is the lowest arrangement that was found for it, with no symmetry number or entropy of conformers, so values are for one bond. Changes of conformer and of hydrogen bonds, the moves of protons away from an intermediate's centre or within the reactants' and products' complexes, and a metal's uptake of water are all taken to be fast.", "barriers_and_rates": "The barrier is the largest rise in free energy along the path, from the separate reactants, their complex, or any intermediate that is reached before that rise's top. B3LYP-D4, with estimated thermal terms, judges which minima off the path are so reached. But where such a minimum seemed deep enough to raise the barrier, and its way in lay within about 30 kJ/mol of that top, ωB97M-V at 25 °C settles it for all methods. Every method's barrier is along the path that is lowest by ωB97M-V, which needn't be its own lowest. Rates are Eyring's, with no tunnelling or recrossing. The continuum is that of pure water at 25 °C at every temperature, which is a rough stand-in for a hot or concentrated bath, and its own entropy is counted in the energy. Bringing molecules together costs a gas's entropy here, so a barrier from the separate reactants probably grows too fast with temperature, by roughly 15 kJ/mol in 100 K, and these rates give no reliable activation energy."}, "known_errors": "These calculations missed their check against measurements, in every method. On 31 measured rates of molecules in water, ωB97M-V's barriers are 13 kJ/mol (17%) off on average, which is over a hundredfold in rate. It orders 49 of 53 clearly different pairs of molecules' rates rightly, but its differences are about as far off as the measured ones are large. Against 19 etch rates of Si, Ge and their compounds, each taken as one site's barrier, it's 27 kJ/mol (30%) off, and orders only 16 of 21 clear pairs rightly, so it doesn't predict selectivities. Its 22 activation energies are 30 kJ/mol (51%) too low on average. No molecule tested an oxidation, fluoride's attack on Si, or any bond of Si or Ge but Si–O, and nothing tested HfO₂, ZrO₂, a low-k film or any III–V compound but AlN. For metals, ωB97M-V's barriers are 15 kJ/mol (29%) too low on average for eight exchanges on dissolved Al and Ga. Against nine etch rates of metals' oxides they are 44 (54%) too low, and order only 8 of 14 clear pairs rightly. In our own tests, three new searches in place of the one, with an earlier and less thorough way of following them up, moved 102 barriers by 4 kJ/mol (6%) on average, 13 of them by over 10, and by at most 26. Converging and vibrating the structures again in a triple-zeta basis on every atom moved 21 smaller cases' barriers by 1.2 kJ/mol (1.4%) on average, and by at most 4. The forces leave out the grid's response. Adding it, on a finer grid, moved 34 structures' free energies by 0.3 kJ/mol on average (0.4% of a typical barrier), and by at most 3.", "separate_reactants": {"about": "The zero of every level is the cluster alone at 1 mol/L, and the etchant together with its waters at 1 mol/L, each in the continuum. Its metal has taken up no more water there, so the other levels include any that it then binds.", "cluster": {"centre": "Ga2", "centre's_charge": 1.08, "centre's_neighbours": [{"atoms": "Ga2–As5", "group": "AsH₂, which leaves", "length_ang": 2.428, "bond_order": 0.95, "charge": -0.14}, {"atoms": "Ga2–O1", "group": "OH", "length_ang": 1.856, "bond_order": 0.68, "charge": -0.94, "hydrogen_bonds_accepted": 0, "angle_from_the_leaving_atom": 122}, {"atoms": "Ga2–O3", "group": "OH₂", "length_ang": 2.097, "bond_order": 0.33, "charge": -0.68, "hydrogen_bonds_accepted": 0, "angle_from_the_leaving_atom": 106}, {"atoms": "Ga2–O4", "group": "OH", "length_ang": 1.854, "bond_order": 0.68, "charge": -0.94, "hydrogen_bonds_accepted": 0, "angle_from_the_leaving_atom": 123}], "highest_filled_eV": -8.891, "lowest_empty_eV": 0.555}, "etchant_with_its_waters": {"molecules": "H₃PO₄ + H₂O", "highest_filled_eV": -11.222}}, "mechanism": "binding first: the metal takes a new group, beside its waters or in place of one, and the bond breaks afterwards", "lowest_path_found": [{"point": "the reactants' complex", "molecules": "AsGaH₇O₃⁺ + H₂PO₄⁻ + H₂O", "free_energy_at_25_C_kJ_per_mol": {"ωB97M-V": -24.4, "PBE0-D3(BJ)": -34.8, "r²SCAN-D4": -34.8, "LC-ωPBE-D3(BJ)": -26.2, "ωB97M-V in C-PCM": -21.1}, "energy_without_thermal_terms_by_ωB97M-V_kJ_per_mol": -90.4, "centre": "Ga2", "centre's_charge": 1.09, "centre's_neighbours": [{"atoms": "Ga2–As5", "group": "AsH₂, which leaves", "length_ang": 2.409, "bond_order": 1.03, "charge": -0.06}, {"atoms": "Ga2–O1", "group": "OH", "length_ang": 1.858, "bond_order": 0.66, "charge": -0.87, "hydrogen_bonds_accepted": 1, "angle_from_the_leaving_atom": 128}, {"atoms": "Ga2–O3", "group": "OH₂", "length_ang": 1.979, "bond_order": 0.44, "charge": -0.71, "hydrogen_bonds_accepted": 0, "angle_from_the_leaving_atom": 118}, {"atoms": "Ga2–O4", "group": "OH₂", "length_ang": 1.988, "bond_order": 0.43, "charge": -0.71, "hydrogen_bonds_accepted": 0, "angle_from_the_leaving_atom": 112}], "imaginary_modes_counted_as_real_per_cm": ["137i"]}, {"point": "saddle 1", "what": "Between the two ends of its descents, Ga2–O6 forms.", "unstable_mode_per_cm": "53i", "that_mode_mostly_changes": ["Ga2–O6"], "free_energy_at_25_C_kJ_per_mol": {"ωB97M-V": 10.8, "PBE0-D3(BJ)": 5.0, "r²SCAN-D4": 5.2, "LC-ωPBE-D3(BJ)": 10.3, "ωB97M-V in C-PCM": 25.1}, "energy_without_thermal_terms_by_ωB97M-V_kJ_per_mol": -60.6, "centre": "Ga2", "centre's_charge": 1.07, "centre's_neighbours": [{"atoms": "Ga2–As5", "group": "AsH₂, which leaves", "length_ang": 2.405, "bond_order": 1.02, "charge": -0.05}, {"atoms": "Ga2–O1", "group": "OH₂", "length_ang": 2.061, "bond_order": 0.37, "charge": -0.67, "hydrogen_bonds_accepted": 0, "angle_from_the_leaving_atom": 106}, {"atoms": "Ga2–O3", "group": "OH₂", "length_ang": 1.972, "bond_order": 0.45, "charge": -0.7, "hydrogen_bonds_accepted": 0, "angle_from_the_leaving_atom": 125}, {"atoms": "Ga2–O4", "group": "OH", "length_ang": 1.851, "bond_order": 0.66, "charge": -0.86, "hydrogen_bonds_accepted": 1, "angle_from_the_leaving_atom": 126}, {"atoms": "Ga2–O6", "group": "O(P)", "length_ang": 2.914, "bond_order": 0.1, "charge": -1.04, "hydrogen_bonds_accepted": 1, "angle_from_the_leaving_atom": 79}]}, {"point": "intermediate 1", "what": "an intermediate with the bond whole, and a new group other than water on the metal", "molecules": "AsGaH₇PO₆ + 2 H₂O", "free_energy_at_25_C_kJ_per_mol": {"ωB97M-V": -37.1, "PBE0-D3(BJ)": -46.6, "r²SCAN-D4": -45.3, "LC-ωPBE-D3(BJ)": -37.6, "ωB97M-V in C-PCM": -37.8}, "energy_without_thermal_terms_by_ωB97M-V_kJ_per_mol": -114.1, "centre": "Ga2", "centre's_charge": 1.07, "centre's_neighbours": [{"atoms": "Ga2–As5", "group": "AsH₂, which leaves", "length_ang": 2.41, "bond_order": 1.02, "charge": -0.07}, {"atoms": "Ga2–O1", "group": "OH₂", "length_ang": 1.992, "bond_order": 0.42, "charge": -0.69, "hydrogen_bonds_accepted": 0, "angle_from_the_leaving_atom": 111}, {"atoms": "Ga2–O3", "group": "OH", "length_ang": 1.887, "bond_order": 0.59, "charge": -0.84, "hydrogen_bonds_accepted": 2, "angle_from_the_leaving_atom": 126}, {"atoms": "Ga2–O8", "group": "O(P)", "length_ang": 1.903, "bond_order": 0.55, "charge": -0.98, "hydrogen_bonds_accepted": 0, "angle_from_the_leaving_atom": 118}]}, {"point": "saddle 2", "what": "Between the two ends of its descents, H19 moves from O8 to O11 and H22 moves from O11 to As5.", "unstable_mode_per_cm": "1073i", "that_mode_mostly_changes": ["O11–H22", "As5–H22"], "free_energy_at_25_C_kJ_per_mol": {"ωB97M-V": 30.2, "PBE0-D3(BJ)": 9.8, "r²SCAN-D4": 7.4, "LC-ωPBE-D3(BJ)": 11.5, "ωB97M-V in C-PCM": 36.6}, "energy_without_thermal_terms_by_ωB97M-V_kJ_per_mol": -26.1, "centre": "Ga2", "centre's_charge": 1.14, "centre's_neighbours": [{"atoms": "Ga2–As5", "group": "AsH₃, which leaves", "length_ang": 2.439, "bond_order": 0.8, "charge": 0.11}, {"atoms": "Ga2–O1", "group": "OH", "length_ang": 1.848, "bond_order": 0.7, "charge": -0.94, "hydrogen_bonds_accepted": 0, "angle_from_the_leaving_atom": 118}, {"atoms": "Ga2–O4", "group": "OH", "length_ang": 1.866, "bond_order": 0.63, "charge": -0.88, "hydrogen_bonds_accepted": 1, "angle_from_the_leaving_atom": 117}, {"atoms": "Ga2–O6", "group": "O(P)", "length_ang": 1.924, "bond_order": 0.5, "charge": -0.97, "hydrogen_bonds_accepted": 0, "angle_from_the_leaving_atom": 107}], "other_changing_bonds": [{"atoms": "As5–H22", "length_ang": 1.715, "bond_order": 0.6}, {"atoms": "O11–H22", "length_ang": 1.316, "bond_order": 0.33}]}, {"point": "intermediate 2", "what": "an intermediate with the bond whole, and a new group other than water on the metal", "molecules": "AsGaH₇PO₆ + 2 H₂O", "free_energy_at_25_C_kJ_per_mol": {"ωB97M-V": -1.1, "PBE0-D3(BJ)": -10.2, "r²SCAN-D4": -10.7, "LC-ωPBE-D3(BJ)": -20.3, "ωB97M-V in C-PCM": 33.8}, "energy_without_thermal_terms_by_ωB97M-V_kJ_per_mol": -68.2, "centre": "Ga2", "centre's_charge": 1.21, "centre's_neighbours": [{"atoms": "Ga2–As5", "group": "AsH₃, which leaves", "length_ang": 2.455, "bond_order": 0.74, "charge": 0.43}, {"atoms": "Ga2–O1", "group": "OH", "length_ang": 1.823, "bond_order": 0.74, "charge": -0.92, "hydrogen_bonds_accepted": 0, "angle_from_the_leaving_atom": 118}, {"atoms": "Ga2–O4", "group": "OH₂", "length_ang": 1.929, "bond_order": 0.49, "charge": -0.72, "hydrogen_bonds_accepted": 0, "angle_from_the_leaving_atom": 106}, {"atoms": "Ga2–O6", "group": "O(P)", "length_ang": 1.859, "bond_order": 0.59, "charge": -0.99, "hydrogen_bonds_accepted": 0, "angle_from_the_leaving_atom": 109}]}, {"point": "saddle 3", "what": "Between the two ends of its descents, Ga2–As5 breaks.", "unstable_mode_per_cm": "48i", "that_mode_mostly_changes": ["Ga2–As5"], "free_energy_at_25_C_kJ_per_mol": {"ωB97M-V": -15.8, "PBE0-D3(BJ)": -13.9, "r²SCAN-D4": -21.2, "LC-ωPBE-D3(BJ)": -21.8, "ωB97M-V in C-PCM": -12.9}, "energy_without_thermal_terms_by_ωB97M-V_kJ_per_mol": -78.7, "note": "By ωB97M-V, with the thermal terms, it lies under a neighbouring minimum, and so is no barrier from that side.", "centre": "Ga2", "centre's_charge": 1.3, "centre's_neighbours": [{"atoms": "Ga2–As5", "group": "AsH₃, which leaves", "length_ang": 3.036, "bond_order": 0.28, "charge": 0.23}, {"atoms": "Ga2–O1", "group": "OH", "length_ang": 1.819, "bond_order": 0.75, "charge": -0.91, "hydrogen_bonds_accepted": 0, "angle_from_the_leaving_atom": 88}, {"atoms": "Ga2–O3", "group": "OH", "length_ang": 1.861, "bond_order": 0.61, "charge": -0.88, "hydrogen_bonds_accepted": 1, "angle_from_the_leaving_atom": 83}, {"atoms": "Ga2–O4", "group": "OH₂", "length_ang": 1.997, "bond_order": 0.4, "charge": -0.7, "hydrogen_bonds_accepted": 0, "angle_from_the_leaving_atom": 175}, {"atoms": "Ga2–O8", "group": "O(P)", "length_ang": 1.892, "bond_order": 0.51, "charge": -0.98, "hydrogen_bonds_accepted": 0, "angle_from_the_leaving_atom": 79}]}, {"point": "the products' complex", "molecules": "GaH₆PO₇ + AsH₃ + H₂O", "free_energy_at_25_C_kJ_per_mol": {"ωB97M-V": -26.5, "PBE0-D3(BJ)": -24.8, "r²SCAN-D4": -31.8, "LC-ωPBE-D3(BJ)": -31.9, "ωB97M-V in C-PCM": -20.3}, "energy_without_thermal_terms_by_ωB97M-V_kJ_per_mol": -85.5, "centre": "Ga2", "centre's_charge": 1.39, "centre's_neighbours": [{"atoms": "Ga2–As5", "group": "AsH₃, which leaves", "length_ang": 3.691, "bond_order": 0.06, "charge": 0.13}, {"atoms": "Ga2–O1", "group": "OH", "length_ang": 1.811, "bond_order": 0.76, "charge": -0.91, "hydrogen_bonds_accepted": 0}, {"atoms": "Ga2–O3", "group": "OH", "length_ang": 1.851, "bond_order": 0.63, "charge": -0.88, "hydrogen_bonds_accepted": 1}, {"atoms": "Ga2–O4", "group": "OH₂", "length_ang": 1.935, "bond_order": 0.46, "charge": -0.7, "hydrogen_bonds_accepted": 0}, {"atoms": "Ga2–O10", "group": "O(P)", "length_ang": 1.885, "bond_order": 0.53, "charge": -0.98, "hydrogen_bonds_accepted": 0}]}], "barrier": {"at_25_C_kJ_per_mol": {"ωB97M-V": 67.3, "PBE0-D3(BJ)": 56.4, "r²SCAN-D4": 52.8, "LC-ωPBE-D3(BJ)": 49.1, "ωB97M-V in C-PCM": 74.4}, "range_over_the_methods_kJ_per_mol": 25.3, "that_range_as_percent_of_ωB97M-V's_barrier": 38, "by_ωB97M-V_it_runs": "from intermediate 1 to saddle 2", "its_parts_by_ωB97M-V_kJ_per_mol": {"energy_in_a_vacuum": 47.6, "the_continuum": 40.4, "zero_point_energy": -19.1, "thermal_enthalpy": 0.7, "minus_T_times_entropy": -2.3}, "the_same_rise_by_the_structures'_B3LYP-D4_kJ_per_mol": 66.3}, "rates": [{"celsius": 25, "barrier_by_ωB97M-V_kJ_per_mol": 67.3, "log10_of_the_rate_per_second_with_1_mol_per_L_of_etchant": {"ωB97M-V": 1.0, "PBE0-D3(BJ)": 2.9, "r²SCAN-D4": 3.5, "LC-ωPBE-D3(BJ)": 4.2, "ωB97M-V in C-PCM": -0.2}}, {"celsius": 80, "barrier_by_ωB97M-V_kJ_per_mol": 66.9, "log10_of_the_rate_per_second_with_1_mol_per_L_of_etchant": {"ωB97M-V": 3.0, "PBE0-D3(BJ)": 4.6, "r²SCAN-D4": 5.1, "LC-ωPBE-D3(BJ)": 5.7, "ωB97M-V in C-PCM": 1.9}}, {"celsius": 160, "barrier_by_ωB97M-V_kJ_per_mol": 66.2, "log10_of_the_rate_per_second_with_1_mol_per_L_of_etchant": {"ωB97M-V": 5.0, "PBE0-D3(BJ)": 6.3, "r²SCAN-D4": 6.7, "LC-ωPBE-D3(BJ)": 7.2, "ωB97M-V in C-PCM": 4.1}}], "net_reaction": {"about": "That bond's reaction with the neutral reagent, between separate molecules in the continuum with no explicit water, each at 1 mol/L but for water, which is pure. Against eight measured equilibria, ωB97M-V's net reactions are 28 kJ/mol (109%) too favourable for the four in which HF replaces a borate's OH, and 6 (47%) off on average for the rest.", "smiles": "O=P(O)(O)O + [OH][Ga]([OH])(<-[OH2])[AsH2] >> O=P(O)(O)[O][Ga]([OH])([OH])<-[OH2] + [AsH3]", "free_energy_at_25_C_kJ_per_mol": {"ωB97M-V": -39.3, "PBE0-D3(BJ)": -33.2, "r²SCAN-D4": -40.7, "LC-ωPBE-D3(BJ)": -42.1, "CCSD(T)": -36.9, "ωB97M-V in C-PCM": -44.6}, "energy_without_thermal_terms_by_ωB97M-V_kJ_per_mol": -46.7}, "other_saddles_or_held_points": {"about": "These are the structures' own B3LYP-D4 energies, with no thermal terms, above the reactants' complex. None is on the paths above.", "list": [{"between": ["intermediate 2", "an intermediate with the bond whole, and no new group other than water on the metal"], "is_a_saddle": true, "energy_kJ_per_mol": 59.7, "changing_bonds_ang": ["Ga–O 2.76"]}, {"between": ["the reactants' complex", "an intermediate with the bond whole, and no new group other than water on the metal"], "is_a_saddle": true, "energy_kJ_per_mol": 76.5, "changing_bonds_ang": ["O–H 1.54", "As–H 1.69", "O–H 1.57", "O–H 1.03", "O–H 1.36"]}]}, "starts_in_the_search": 9966, "doubts": ["Some of these results are doubtful; see the notes after them."], "series": ["Ga(OH)₂(H₂O) bound to an element of group V, in which what changes is the group that leaves", "M(OH)₂(H₂O)–AsH₂, in which what changes is the element M", "Ga(OH)₂(H₂O)–AsH₂ with each etchant"], "structures_ang": {"the separate cluster": ["O 1.204 1.830 0.206", "Ga 0.105 0.478 -0.433", "O -0.895 -0.061 1.330", "O -1.271 1.436 -1.225", "As 0.986 -1.588 -1.354", "H 2.050 1.479 0.519", "H -0.441 -0.756 1.840", "H -1.039 0.674 1.952", "H -1.886 0.853 -1.692", "H 1.527 -2.030 0.004", "H -0.340 -2.316 -1.146"], "the reactants' complex": ["O -0.254 1.027 1.860", "Ga -0.187 -0.810 2.132", "O -1.776 -1.228 1.030", "O 1.225 -1.294 0.820", "As 0.066 -1.991 4.216", "O 0.871 -0.205 -1.448", "P -0.424 0.571 -1.584", "O -0.564 1.199 -3.026", "O -0.372 1.848 -0.627", "O -1.680 -0.226 -1.304", "O 1.571 2.441 -3.948", "H 0.376 1.510 2.416", "H -1.991 -2.174 0.976", "H 1.106 -0.879 -0.126", "H 1.373 -2.248 0.709", "H -1.381 -1.701 4.603", "H -0.299 -3.314 3.547", "H -1.765 -0.849 0.062", "H 0.259 1.668 -3.367", "H -0.302 1.588 0.351", "H 1.796 3.201 -3.387", "H 2.353 1.867 -3.905"], "saddle 1": ["O -2.870 1.408 0.153", "Ga -0.980 0.594 0.260", "O -0.429 1.484 -1.412", "O -1.439 -1.097 -0.335", "As -0.132 1.143 2.443", "O 1.685 -0.575 0.108", "P 1.777 -2.001 0.603", "O 2.982 -2.818 0.277", "O 0.474 -2.789 0.120", "O 1.678 -1.976 2.220", "O 1.594 0.275 -2.353", "H -3.290 1.409 -0.726", "H 0.380 1.039 -1.881", "H -1.704 -1.101 -1.269", "H 1.349 -0.432 -2.971", "H -1.214 2.188 2.696", "H 0.847 2.159 1.869", "H -0.226 2.431 -1.317", "H -2.951 2.315 0.496", "H -0.306 -2.169 -0.073", "H 1.731 -0.172 -1.463", "H 1.044 -1.315 2.554"], "intermediate 1": ["O -0.928 1.642 -0.645", "Ga 0.634 0.603 -1.314", "O 0.101 -1.178 -0.986", "O -2.070 -1.708 0.537", "As 1.420 1.493 -3.411", "O 3.300 0.163 2.099", "P 1.942 0.066 1.513", "O 1.710 0.896 0.229", "O 0.887 0.548 2.598", "O 1.575 -1.440 1.161", "O -1.600 0.641 1.657", "H -1.685 1.683 -1.253", "H 0.265 -1.759 -1.744", "H -1.857 -2.485 1.075", "H -1.295 -1.592 -0.074", "H 2.047 0.156 -3.799", "H 0.095 1.150 -4.089", "H -1.876 -0.277 1.366", "H -0.064 0.582 2.285", "H 0.993 -1.514 0.339", "H -2.318 1.001 2.201", "H -1.275 1.329 0.255"], "saddle 2": ["O -2.697 -1.389 -1.556", "Ga -1.495 -0.757 -0.303", "O -0.788 1.822 2.181", "O -2.454 0.129 1.031", "As 0.284 -2.258 0.427", "O -0.638 0.754 -1.129", "P 0.757 1.378 -0.994", "O 1.868 0.730 -1.751", "O 1.137 1.464 0.529", "O 0.634 2.869 -1.557", "O 2.911 -1.480 -0.840", "H -2.291 -2.047 -2.140", "H -1.486 1.206 1.802", "H -2.873 -0.487 1.652", "H -0.111 3.379 -1.194", "H 0.260 -2.235 1.931", "H -0.193 -3.663 0.173", "H -1.169 2.712 2.132", "H 2.578 -0.595 -1.202", "H 0.368 1.650 1.186", "H 3.566 -1.267 -0.154", "H 1.831 -1.914 -0.227"], "intermediate 2": ["O -2.194 0.126 -2.239", "Ga -1.241 -0.025 -0.692", "O 1.813 1.568 -1.965", "O -0.323 1.662 -0.512", "As -2.502 -0.326 1.394", "O 0.077 -1.331 -0.790", "P 1.459 -1.406 -0.037", "O 1.306 -0.974 1.402", "O 2.541 -0.730 -0.841", "O 1.829 -2.981 -0.085", "O 0.616 1.544 1.895", "H -2.823 -0.602 -2.352", "H 2.138 0.690 -1.609", "H 0.052 1.742 0.433", "H 1.245 -3.530 0.464", "H -2.989 0.945 2.011", "H -3.736 -1.159 1.245", "H 0.488 1.697 -1.133", "H 1.412 2.072 2.058", "H 1.626 1.416 -2.904", "H 0.933 0.602 1.778", "H -1.727 -1.000 2.479"], "saddle 3": ["O -2.092 -1.378 1.548", "Ga -0.724 -0.316 0.991", "O -0.295 1.448 1.400", "O 0.662 -1.218 2.111", "As -2.679 1.016 -0.911", "O 2.529 -0.270 -1.473", "P 1.147 0.280 -1.409", "O 0.136 -0.619 -0.667", "O 0.636 0.461 -2.906", "O 1.083 1.719 -0.764", "O 3.010 -1.383 0.997", "H -2.932 -1.103 1.153", "H 3.297 -2.303 0.891", "H 1.580 -1.311 1.678", "H 0.410 -2.096 2.443", "H -2.019 1.985 -1.875", "H -3.323 0.160 -1.986", "H 0.579 1.755 0.126", "H -3.904 1.873 -0.649", "H -0.267 0.822 -2.977", "H 0.247 1.505 2.203", "H 2.920 -1.029 0.076"], "the products' complex": ["O 2.370 -0.613 -1.681", "Ga 0.632 -0.335 -1.252", "O -0.311 1.214 -1.623", "O -0.387 -1.721 -2.139", "As 2.432 2.017 0.951", "O -0.482 0.319 2.795", "P -1.015 -0.115 1.362", "O -2.107 -1.106 1.568", "O -1.515 1.209 0.663", "O 0.190 -0.643 0.554", "O -2.362 -2.540 -0.753", "H 2.923 0.038 -1.218", "H -2.347 -2.052 0.111", "H -1.199 -2.070 -1.594", "H 0.122 -2.492 -2.442", "H 1.095 2.635 1.337", "H 3.239 3.141 1.593", "H -3.210 -2.313 -1.166", "H 2.490 1.142 2.198", "H -1.097 1.365 -0.256", "H 0.274 1.972 -1.777", "H 0.264 0.947 2.769"]}, "notes_on_the_results": {"doubts": ["For the reactants' complex: a further imaginary mode of 137i cm⁻¹ remained, though it was pushed along that mode and relaxed again."]}, "run_times": ["search by a learned potential (OrbMol-v2) plus a model of solvation, 7 runs (11 to 22 atoms): 87 to 1,216 s each on 16 vCPUs (AMD EPYC, Intel Xeon).", "convergence of saddles, with the descents to their ends, by B3LYP-D4 in C-PCM water, in PySCF, 5 runs (22 atoms): 657 to 822 s each on 8 vCPUs (AMD EPYC).", "relaxation of the lowest candidates by B3LYP-D4 in C-PCM water, in PySCF, 6 runs (15 to 22 atoms): 200 to 1,023 s each on 8 vCPUs (AMD EPYC, Intel Xeon).", "vibrations by B3LYP-D4 in C-PCM water, in PySCF, 8 runs (15 to 22 atoms): 239 to 1,300 s each on 16 vCPUs (AMD EPYC, Intel Xeon).", "def2-TZVPD single points in PySCF, in four functionals in SMD water, and in ωB97M-V also in C-PCM and a vacuum, 14 runs (4 to 22 atoms): 29 to 913 s each on 4 vCPUs (AMD EPYC).", "relaxation of the lowest candidates by B3LYP-D4 in C-PCM water, in PySCF, 4 runs (4 to 11 atoms): 17 to 184 s each on 4 vCPUs (AMD EPYC).", "vibrations by B3LYP-D4 in C-PCM water, in PySCF, 4 runs (4 to 11 atoms): 12 to 272 s each on 4 vCPUs (AMD EPYC).", "search by a learned potential (OrbMol-v2) plus a model of solvation, 2 runs (4 to 8 atoms): 15 to 161 s each on 4 vCPUs (AMD EPYC)."]}